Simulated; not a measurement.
{"formula": "Cr3Ir", "space_group": "Pm-3n", "property": "surface energy and work function", "of": {"face": "(1 1 1)", "termination": "half a plane of Ir, with 3 Cr at 0.68 Å beneath it as cut"}, "method": {"name": "r²SCAN on a slab", "program": "dft", "known_error": "In our r²SCAN tests on four faces of Fe and Ni, work functions were 0.25 to 1.0 eV too low, and Fe's mean surface energy matched measurement; other magnets' are untested."}, "notes": ["The slab was started in the crystal's magnetic order, and no other was tried at the face.", "The surface stress is rough: in our test on one face of a metal, it went from 0.8 to 1.9 N/m with the mesh and the thickness.", "The moments are sizes, for each element's outermost atoms, however deep those lie. Each is within a sphere whose radius is about 0.4 of its atom's shortest bond, so a change in that bond at the face changes the value by that alone.", "The cut leaves half of one plane on each side, and a face that ends in a whole plane can have very different values.", "The cut breaks 39.1 Cr–Cr (2.36 to 2.90 Å) and 31.3 Cr–Ir (2.62 to 2.65 Å) bonds per nm², for the two new faces together.", "The slab is bare and stoichiometric. A learned potential (PET-OMat) chose its cut and starting positions, from which r²SCAN relaxed it. A reconstruction may have been missed, and no other thickness was tried.", "The values leave out spin–orbit coupling.", "The remaining notes are on the crystal's structure and ground state.", "A real form can lie above another if it is made at high pressure or temperature. DFT can also misrank two forms, as r²SCAN puts rutile above anatase, and hcp Co above bcc.", "r²SCAN puts the magnetic metals Cr, Fe and Co too low in energy beside many of their compounds, so one that has been made can seem unstable, most of all where that element is among its competing phases.", "r²SCAN can give a metal moments that are too large, or that the real one lacks, and can choose the wrong order."], "caution": "The crystal's structure or ground state is in some doubt; see the notes after the results.", "structure": {"cell": {"a": 4.716}, "sites": [["Cr", "6c", 0.25, 0, 0.5], ["Ir", "2a", 0, 0, 0]], "relaxed_in": "r²SCAN", "starting_structure": "a measured one from the Crystallography Open Database", "slab": {"atoms": 64, "thickness_A": 10.9, "surface_cell": {"a": 6.63, "b": 11.57, "gamma": 89.2}}}, "values": {"surface_energy_J_per_m2": 2.48, "work_function_eV": 4.1, "tensile_surface_stress_averaged_over_directions_N_per_m": 0.0, "outer_atoms_move_out_from_slab_middle_A": {"Ir": -0.14}, "moment_within_spheres_of_topmost_atoms_μB": {"Cr": 3.21}, "their_moment_within_spheres_in_the_crystal_μB": {"Cr": 2.04}}, "ground_state": {"method": "r²SCAN", "program": "dft", "energy_above_hull_meV_per_atom": 89, "magnetic_order": "antiferromagnetic"}, "notes_on_the_results": {"notes": ["Another cut of this face gives 2.49 J/m², as the mean of its two sides.", "The remaining notes are on the crystal's structure and ground state.", "Another structure of this formula, one built by analogy with a form of Mn₃Ir, in space group Cmcm, lies 7 meV per atom below the crystal.", "In its magnetic order, a distortion strains the crystal by up to 1.2%, which is averaged out in the structure that is given."]}, "run_times": {"this_property": ["The learned potential PET-OMat, first guess at the structure, which DFT may not use (8 atoms): 10 s on 4 vCPUs (AMD EPYC).", "The learned potential PET-OMat, screening and relaxations of candidate slabs, 3 runs (at most 96 atoms): from 47 s (1 face) to 1.8 min (8 faces) on 16 vCPUs, summing to 3.6 min.", "r²SCAN relaxation in a fixed cell, 6 runs (spin-polarised, cell with vacuum): from 15 min (32 atoms, 48 k-points, 6 steps) to 3.7 h (64 atoms, 24 k-points, 8 steps) on 16 vCPUs (AMD EPYC), summing to 7.6 h.", "r²SCAN single point, 10 runs (spin-polarised): from 3.1 min (8 atoms, 1,944 k-points) to 40 min (48 atoms, 81 k-points, cell with vacuum) on 16 vCPUs, summing to 2.9 h.", "r²SCAN single point, 2 runs (64 atoms, spin-polarised, cell with vacuum): 22 min (45 k-points) and 27 min (60 k-points) on 32 vCPUs (AMD EPYC).", "Together these used 195 vCPU-hours.", "These runs were for 6 cuts of its faces together."]}}